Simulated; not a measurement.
{"formula": "VMn2Pd9", "space_group": "P4/mmm", "property": "magnetocrystalline anisotropy and orbital moments", "method": {"name": "r²SCAN with spin–orbit coupling, in the projected form, by second variation, summed by tetrahedra", "program": "dft", "known_error": "On 20 ferromagnetic metals in our tests, given their measured structures and orders, it had the measured easy direction for 16 and the anisotropy constant within a factor of two for 10, but another order can reverse its sign. r²SCAN has no unique form for spins that can tilt. On 60 random magnets with small cells, in the DFT code but with smearing, older PAW data and coarser k-meshes, the spin–orbit part in its multicollinear form, which we trust less, differed from the projected form's by a median of 21%, and had the other sign for 6. In the projected form, second variation came within 10% of self-consistent runs for 56 of the 58 of those that had both."}, "notes": ["In the calculated order, spins are parallel out to 3.89 Å, and opposed in all of the Mn–V pairs at 3.93 Å and in none of the Mn–Mn pairs at 5.47 Å. The real crystal's pattern can be another.", "The anisotropy field is 2K/M, the magnetic hardness is √(K/μ₀M²), and the bound on the energy product is for a coercivity as large as that field.", "The anisotropy is for 0 K, and includes the dipolar energy. We haven't tested the orbital moments against measurements.", "An element's sites are numbered as they come in the structure.", "The remaining notes are on the crystal's structure and ground state.", "r²SCAN can give a metal moments that are too large, or that the real one lacks, and can choose the wrong order."], "structure": {"cell": {"a": 3.887, "c": 11.704}, "sites": [["V", "1a", 0, 0, 0], ["Mn", "2g", 0, 0, 0.3359], ["Pd", "1c", 0.5, 0.5, 0], ["Pd", "2e", 0, 0.5, 0.5], ["Pd", "2h", 0.5, 0.5, 0.3308], ["Pd", "4i", 0, 0.5, 0.1625]], "relaxed_in": "r²SCAN", "starting_structure": "a calculated one from the Alexandria database"}, "values": {"anisotropy_constant_MJ_per_m3": 1.02, "anisotropy_energy_meV_per_magnetic_atom": 0.37, "easy_axis": "c", "direction_is_clear_of_the_k_point_error": true, "anisotropy_field_T": 4.9, "magnetic_hardness_parameter": 2.16, "bound_on_the_energy_product_kJ_per_m3": 55, "spin_magnetisation_T": 0.52, "orbital_moments_μB": {"spins along c": {"V": 0.014, "Mn": 0.013, "Pd1": 0.03, "Pd2": 0.01, "Pd3": 0.013, "Pd4": 0.021}, "spins along a": {"V": 0.005, "Mn": 0.013, "Pd1": 0.023, "Pd2": 0.011, "Pd3": 0.014, "Pd4": 0.016}}}, "ground_state": {"method": "r²SCAN", "program": "dft", "energy_above_hull_meV_per_atom": 6, "magnetic_order": "ferrimagnetic"}, "notes_on_the_results": {"notes": ["Spin–orbit coupling is added to the collinear state by second variation. In r²SCAN the spin moments within atomic spheres are V −1.66, Mn 4.16, Pd1 0.12, Pd2 0.20, Pd3 0.20, Pd4 0.14 μB. The magnetic atoms are taken to be those of V and Mn.", "The easy axis is c. Spins at right angles to it, along a, cost 0.375 meV per magnetic atom more, so K = 1.02 MJ/m³, to within about 0.11 from the k-points and how they are summed.", "In meV per magnetic atom, the energy along a less that along c is made of +0.351 from spin–orbit coupling in second variation with smearing, +0.077 from removing the smearing and −0.054 from the dipolar fields between the atoms (without a sample's shape). Half the change in each element's spin–orbit energy is V −0.036, Mn +0.006, Pd +0.375. That splits what two elements cause together equally between them, and would add up to the first part if second order were exact.", "Orbital moments are means over a site's atoms, projected on orthogonalised (Löwdin) atomic orbitals, in second variation, and positive where parallel to the atom's spin.", "The dipolar part is summed over the spin density of the run without spin–orbit coupling. It leaves out each atom's field on itself, taking an atom to be all the points that lie nearest to it.", "In its projected form, r²SCAN sees the spin density only along the direction that is being tested, so a tilt of the spins away from that direction has no exchange field.", "The finest k-mesh has 5,400 points. The directions' energies are summed on it by tetrahedra, which have no smearing but converge more slowly with the k-mesh. The density, the spin and orbital moments and the elements' shares have a Gaussian smearing of 0.1 eV. The PAW data and the cutoff, of 528 eV, are the defaults of the DFT code."]}, "run_times": {"this_property": ["r²SCAN single point (12 atoms, 200 k-points, spin-polarised): 57 s on 4 vCPUs (Intel Xeon).", "NumPy and SciPy, dipolar sum over the spin density: 10 s on 4 vCPUs (Intel Xeon).", "r²SCAN single point with force-theorem magnetic anisotropy, continued from the converged state, 2 runs (12 atoms, 200 k-points, spin-polarised): 8.1 min (1,600-point k-mesh for the non-self-consistent bands) and 16 min (5,400-point k-mesh for the non-self-consistent bands) on 4 vCPUs (Intel Xeon).", "Together these used 1.7 vCPU-hours."]}}